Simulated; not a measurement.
{"formula": "LaPd2Au10", "space_group": "Fmmm", "property": "Bader charges", "method": {"name": "r²SCAN, with Bader's analysis of the density", "program": "our DFT code", "known_error": "In our tests on over 100 crystals, our DFT code's and VASP's mean charges of an element differed by 0.01 e in the median, and by about 0.3 e at most, in perchlorates, where our DFT code's match a calculation with all the electrons."}, "notes": ["Sites are numbered by element in the order of the structure's list, and are given only where an element's atoms differ by 0.05 e or more.", "A Bader charge is not an oxidation state: in a salt it's usually smaller, and in an alloy it also counts how the atoms share the space.", "Our own script averages the atoms' charges, and gives any maximum of the density on a bond between two like atoms of a non-metal or metalloid to those atoms.", "Electrons between the atoms, as in an electride, count as an atom's unless the density has a maximum there.", "The values leave out spin–orbit coupling."], "structure": {"cell": {"a": 5.635, "b": 12.921, "c": 13.48}, "sites": [["La", "4a", 0, 0, 0], ["Pd", "8e", 0.25, 0.25, 0], ["Au", "8d", 0.25, 0, 0.25], ["Au", "16m", 0, 0.109, 0.3935], ["Au", "16m", 0, 0.1759, 0.1674]], "relaxed_in": "r²SCAN", "starting_structure": "a calculated one from the Alexandria database"}, "values": {"mean_charges_e": {"La": 1.86, "Pd": -0.04, "Au": -0.18}, "charges_of_unlike_sites_e": {"Au1": -0.11, "Au2": -0.21, "Au3": -0.18}, "mean_basin_volumes_Å3": {"La": 20.9, "Pd": 15.6, "Au": 19.3}}, "ground_state": {"method": "r²SCAN", "program": "our DFT code", "energy_above_hull_meV_per_atom": 19, "magnetic_order": "none"}, "run_times": {"this_property": ["Our DFT code, r²SCAN single point with Bader charges (13 atoms, 384 k-points): 31 s on 16 vCPUs (Intel Xeon)."]}}